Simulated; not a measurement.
{"series": "The hops that limit the travel of guests with a vacancy of S in zinc-blende ZnS, at the charge +1", "what_changes": "the guest", "about": "These values are gathered from the members' own records, and the series may have further members that aren't given here. A pair of members is compared in the methods that have both. The methods disagree on it if two put it in opposite orders, each by more than any stated margin, and it's otherwise too close to tell if one is within that margin. Signs are counted likewise. A percentage is null where the mean size is within the margin. Agreement between methods doesn't show that they're right.", "quantities": [{"quantity": "the migration volume, in Å³", "methods_and_checks": ["Plane-wave PAW DFT, from supercells' stresses, with each method on its own lattice. This kind missed its check against measurements. The main methods missed five measured migration volumes, all small, by 93% of their mean size on average. Only one was in a host with a gap, germanium, where r²SCAN has the right sign but over twice the size. No saddle's anisotropy was checked. A migration volume can depend on the supercell's size, mostly in oxides and Ge. In r²SCAN a larger supercell changed 13 of 77 migration volumes by over 10% and 0.5 Å³, with a median of 19% among those. Ten of them were among the 32 in oxides, and two among the five in Ge."], "members": [{"member": "Cl on a site of S paired with a vacancy of S", "note": "The atom that moves most is Cl.", "r²SCAN": 30.2, "HSE06": 30.2, "PBEsol": 30.7}, {"member": "N on a site of S paired with a vacancy of S", "note": "The atom that moves most is N.", "r²SCAN": 4.2, "HSE06": 7.6, "PBEsol": -6.7}], "agreement": {"margin": 0.7, "all methods": {"on_each_member's_sign": {"agree": 1, "disagree": 1}, "on_each_pair's_order": {"agree": 1, "disagree": 0}}, "HSE06 against r²SCAN": {"on_each_member's_sign": {"agree": 2, "disagree": 0}, "on_each_pair's_order": {"agree": 1, "disagree": 0}, "mean_difference": 1.7, "mean_absolute_difference_as_percent_of_the_mean_size": 9.9, "mean_absolute_difference_in_changes_between_members_as_percent_of_their_mean_size": 13.1}, "PBEsol against r²SCAN": {"on_each_member's_sign": {"agree": 1, "disagree": 1}, "on_each_pair's_order": {"agree": 1, "disagree": 0}, "mean_difference": -5.2, "mean_absolute_difference_as_percent_of_the_mean_size": 33.1, "mean_absolute_difference_in_changes_between_members_as_percent_of_their_mean_size": 43.8}}}]}